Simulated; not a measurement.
{"material": "Mg(0001) on Ta-ended TaN(0001) (tungsten carbide structure)", "family": "metal films on ceramics with which they would react", "design": {"metal": "Mg(0001)", "substrate": "theta-TaN(0001):Ta"}, "interface": "Mg(0001) on Ta-ended TaN(0001) (tungsten carbide structure)", "metal_structure": "hcp", "model": "A clean film on a clean face, at 0 K. It is strained to a common cell with at least six of its atoms to a layer, and never to a smaller one or a multiple of that, even where the two lattices match, so it usually meets the face at many different sites. The work of adhesion is the work to part them, or twice the metal's surface energy if that is less. The contact angle follows from it by the Young–Dupré equation.", "method": "r²SCAN+rVV10 with PAW at 450 eV, in the DFT code. The learned potential PET-MAD searched for the face's reconstruction and the film's placing, and DFT relaxed the lowest that it found, with the ceramic's lower half held and the film's outer layers rigid. There is no dipole correction. Each material's crystal and surface energy, and an insulator's band edges, were calculated once beforehand, and aren't among this design's timed runs.", "check_against_measurements": {"summary": "This method failed its check. On 45 pairs that would react, changes in the work of adhesion were 1.3 J/m² from those of liquid drops, mostly read at second hand, where 0.45 was allowed and predicting none gives 0.94. Under half of the large changes had the right sign. The drops' works were divided by 0.78, for temperature. A real drop lies on the products of its reaction, while this film lies on the unreacted crystal. The angle was not scored, and the height and any barrier are unchecked.", "properties": {}}, "known_limit": "The work to part is the strained film's, while the metal's surface energy is the unstrained one. The contact angle, the cap on the work of adhesion and any interface energy therefore mix the two, and may be biased where the strain changes the film's area by over 5%, as it does in this cell. The size of that bias wasn't calculated.", "warnings": ["This face's ending names its highest atoms, or an ionic crystal's highest cation, which needn't make up its whole outer plane."], "work_of_adhesion_J_per_m2": 1.33, "work_to_part_J_per_m2": 2.82, "work_to_part_before_sides_relax_J_per_m2": 2.98, "work_to_part_by_PET_MAD_J_per_m2": 3.37, "given_back_as_sides_relax_J_per_m2": {"film": 0.14, "ceramic": 0.02}, "contact_angle_degrees": 0, "metal_surface_energy_J_per_m2": 0.66, "ceramic_surface_energy_mean_of_both_faces_J_per_m2": 4.51, "first_layer_above_highest_ceramic_atom_angstrom": 2.54, "first_layer_to_nearest_ceramic_atom": {"Mg–Ta": {"least_angstrom": 2.85, "mean_angstrom": 2.92, "film_atoms": 7, "film_atoms_near_the_least": 7, "near_means_within_angstrom": 0.35}, "Mg–N": {"least_angstrom": 3.97, "mean_angstrom": 4.16, "film_atoms": 7, "film_atoms_near_the_least": 7, "near_means_within_angstrom": 0.35}}, "in_the_top_angstrom_of_a_cell_of_the_bare_face": "1 Ta", "area_angstrom2": 66.9, "film_principal_strains": [0.0434, 0.0434], "angle_as_laid_between_film_shortest_in_plane_bond_and_face_shortest_repeat_degrees": 19.1, "k_mesh": [4, 4, 1], "crystals": ["TaN is indexed in P-6m2, with a = 2.930 Å, c = 2.880 Å, as DFT relaxed it. It started from the Crystallography Open Database's entry 1538016, which PET-MAD relaxed first."], "structure_relaxed_by_PET_MAD": {"cell_angstrom": [[-4.395, -7.612, 0.0], [8.789, 0.0, 0.0], [0.0, 0.0, 28.046]], "elements": ["Ta", "Ta", "Ta", "Ta", "Ta", "Ta", "Ta", "Ta", "Ta", "N", "N", "N", "N", "N", "N", "N", "N", "N", "Ta", "Ta", "Ta", "Ta", "Ta", "Ta", "Ta", "Ta", "Ta", "N", "N", "N", "N", "N", "N", "N", "N", "N", "Ta", "Ta", "Ta", "Ta", "Ta", "Ta", "Ta", "Ta", "Ta", "N", "N", "N", "N", "N", "N", "N", "N", "N", "Mg", "Mg", "Mg", "Mg", "Mg", "Mg", "Mg", "Mg", "Mg", "Mg", "Mg", "Mg", "Mg", "Mg", "Mg", "Mg", "Mg", "Mg", "Mg", "Mg", "Mg", "Mg", "Mg", "Mg", "Mg", "Mg", "Mg", "Mg"], "positions_angstrom": [[-4.376, -7.589, 12.405], [-1.405, -7.607, 12.377], [1.478, -7.646, 12.404], [-1.489, -2.548, 12.376], [1.426, -2.494, 12.378], [4.373, -2.597, 12.378], [-2.91, -5.094, 12.376], [0.005, -5.055, 12.376], [2.897, -5.075, 12.404], [5.852, -1.7, 10.924], [-0.009, -1.683, 10.924], [2.929, -1.693, 10.935], [4.39, -4.242, 10.924], [-1.466, -4.23, 10.916], [1.461, -4.22, 10.924], [2.929, -6.767, 10.932], [-2.92, -6.77, 10.925], [0.012, -6.764, 10.923], [-0.001, 0.001, 9.494], [2.931, 0.0, 9.492], [5.861, 0.001, 9.494], [-1.466, -2.536, 9.489], [1.465, -2.536, 9.493], [4.394, -2.538, 9.492], [-2.93, -5.076, 9.489], [0.001, -5.073, 9.489], [2.93, -5.076, 9.493], [5.86, -1.692, 8.089], [0.0, -1.692, 8.089], [2.93, -1.692, 8.089], [4.395, -4.229, 8.089], [-1.465, -4.229, 8.089], [1.465, -4.229, 8.089], [2.93, -6.766, 8.089], [-2.93, -6.766, 8.089], [0.0, -6.766, 8.089], [0.0, -0.0, 6.539], [2.93, -0.0, 6.539], [5.86, -0.0, 6.539], [-1.465, -2.537, 6.539], [1.465, -2.537, 6.539], [4.395, -2.537, 6.539], [-2.93, -5.075, 6.539], [0.0, -5.075, 6.539], [2.93, -5.075, 6.539], [5.861, -1.691, 5.5], [0.001, -1.691, 5.5], [2.931, -1.691, 5.5], [4.396, -4.228, 5.5], [-1.464, -4.228, 5.5], [1.466, -4.228, 5.5], [2.931, -6.766, 5.5], [-2.929, -6.766, 5.5], [0.001, -6.766, 5.5], [6.16, -7.939, 14.922], [1.173, -6.131, 14.879], [3.265, -8.62, 14.88], [-2.053, -10.999, 14.92], [0.308, -8.975, 14.92], [2.94, -11.847, 14.834], [4.365, -5.558, 14.88], [4.773, -7.16, 17.498], [7.887, -6.099, 17.318], [1.679, -8.161, 17.498], [4.283, -10.429, 17.314], [-1.455, -9.304, 17.498], [1.048, -11.388, 17.317], [2.363, -4.981, 17.498], [6.712, -7.492, 19.984], [1.061, -6.404, 19.984], [3.573, -8.579, 19.984], [-2.706, -10.754, 19.984], [0.434, -9.667, 19.984], [2.945, -11.841, 19.984], [4.2, -5.317, 19.984], [4.828, -7.129, 22.546], [7.968, -6.042, 22.546], [1.689, -8.217, 22.546], [4.201, -10.392, 22.546], [-1.45, -9.304, 22.546], [1.062, -11.479, 22.546], [2.317, -4.954, 22.546]]}, "structure_relaxed_by_DFT": {"cell_angstrom": [[-4.395, -7.612, 0.0], [8.789, 0.0, 0.0], [0.0, 0.0, 28.046]], "elements": ["Ta", "Ta", "Ta", "Ta", "Ta", "Ta", "Ta", "Ta", "Ta", "N", "N", "N", "N", "N", "N", "N", "N", "N", "Ta", "Ta", "Ta", "Ta", "Ta", "Ta", "Ta", "Ta", "Ta", "N", "N", "N", "N", "N", "N", "N", "N", "N", "Ta", "Ta", "Ta", "Ta", "Ta", "Ta", "Ta", "Ta", "Ta", "N", "N", "N", "N", "N", "N", "N", "N", "N", "Mg", "Mg", "Mg", "Mg", "Mg", "Mg", "Mg", "Mg", "Mg", "Mg", "Mg", "Mg", "Mg", "Mg", "Mg", "Mg", "Mg", "Mg", "Mg", "Mg", "Mg", "Mg", "Mg", "Mg", "Mg", "Mg", "Mg", "Mg"], "positions_angstrom": [[-4.37, -7.585, 12.383], [-1.406, -7.611, 12.347], [1.475, -7.646, 12.384], [-1.481, -2.54, 12.355], [1.433, -2.487, 12.35], [4.365, -2.589, 12.349], [-2.921, -5.086, 12.355], [0.005, -5.062, 12.355], [2.894, -5.067, 12.384], [5.855, -1.703, 10.916], [-0.012, -1.68, 10.911], [2.929, -1.692, 10.911], [4.39, -4.245, 10.91], [-1.465, -4.229, 10.906], [1.456, -4.219, 10.916], [2.929, -6.766, 10.93], [-2.918, -6.764, 10.916], [0.016, -6.762, 10.909], [0.0, 0.003, 9.493], [2.933, 0.002, 9.486], [5.862, -0.001, 9.493], [-1.466, -2.538, 9.486], [1.462, -2.535, 9.486], [4.394, -2.541, 9.486], [-2.929, -5.075, 9.486], [0.001, -5.073, 9.486], [2.927, -5.076, 9.493], [5.86, -1.692, 8.089], [0.0, -1.692, 8.089], [2.93, -1.692, 8.089], [4.395, -4.229, 8.089], [-1.465, -4.229, 8.089], [1.465, -4.229, 8.089], [2.93, -6.766, 8.089], [-2.93, -6.766, 8.089], [0.0, -6.766, 8.089], [0.0, -0.0, 6.539], [2.93, -0.0, 6.539], [5.86, -0.0, 6.539], [-1.465, -2.537, 6.539], [1.465, -2.537, 6.539], [4.395, -2.537, 6.539], [-2.93, -5.075, 6.539], [0.0, -5.075, 6.539], [2.93, -5.075, 6.539], [5.861, -1.691, 5.5], [0.001, -1.691, 5.5], [2.931, -1.691, 5.5], [4.396, -4.228, 5.5], [-1.464, -4.228, 5.5], [1.466, -4.228, 5.5], [2.931, -6.766, 5.5], [-2.929, -6.766, 5.5], [0.001, -6.766, 5.5], [6.232, -7.812, 14.951], [1.159, -6.194, 14.919], [3.336, -8.595, 14.918], [-2.19, -10.999, 14.952], [0.39, -9.097, 14.949], [2.933, -11.841, 14.875], [4.318, -5.512, 14.919], [4.779, -7.139, 17.512], [7.897, -6.085, 17.375], [1.697, -8.167, 17.509], [4.27, -10.427, 17.369], [-1.453, -9.302, 17.503], [1.048, -11.401, 17.375], [2.348, -4.986, 17.512], [6.709, -7.494, 20.005], [1.058, -6.406, 20.005], [3.57, -8.581, 20.005], [-2.709, -10.756, 20.005], [0.43, -9.669, 20.005], [2.942, -11.843, 20.005], [4.197, -5.319, 20.005], [4.825, -7.131, 22.568], [7.964, -6.044, 22.568], [1.686, -8.219, 22.568], [4.197, -10.394, 22.568], [-1.453, -9.306, 22.568], [1.058, -11.481, 22.568], [2.314, -4.956, 22.568]]}, "work_of_adhesion_is_capped": "The calculated work to part is larger than the metal's own work of cohesion, so the work of adhesion is the latter. The work to part is the interface's, and a margin of under about 0.1 J/m² doesn't settle which would break first.", "notes_on_the_results": {"warnings": ["By PET-MAD's energies of known phases, these two would react, by 0.11 eV an atom. This is their contact before any new phase has grown."]}, "run_times": ["search of a film's placings with PET-MAD (82 atoms): 41 s on 16 vCPUs (AMD EPYC).", "r²SCAN+rVV10 relaxation of a slab, 5 runs (28 to 82 atoms): 18 to 486 s each on 16 vCPUs (Intel Xeon)."]}